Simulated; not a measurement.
{"formula": "Y5Cu3", "space_group": "P4/mmm", "property": "magnetic ground state among collinear orders", "method": {"name": "r²SCAN", "program": "dft", "known_error": "On metals with no moment on V to Ni or in an f shell in our tests, it told rightly whether a magnet has a net moment or is an antiferromagnet in 4 of 7, gave moments to 7 of 18 that have no magnetic order, and made weak magnets' moments several times too large. Its competing phases and elements may have used any of our builds. Put on one zero, their energies agreed within 0.13 meV per atom in nine of ten, but about one magnetic run in fifty ended in another state."}, "values": {"magnetic_order": "none", "kind_of_order_is_decided_in_this_method": true, "net_moment_μB_per_formula_unit": 0.0}, "structure": {"cell": {"a": 3.475, "c": 16.015}, "sites": [["Y", "1a", 0, 0, 0], ["Y", "2g", 0, 0, 0.213], ["Y", "2h", 0.5, 0.5, 0.3948], ["Cu", "1b", 0, 0, 0.5], ["Cu", "2h", 0.5, 0.5, 0.1086]], "relaxed_in": "r²SCAN", "starting_structure": "a calculated one from the Alexandria database"}, "ground_state": {"method": "r²SCAN", "program": "dft", "energy_above_hull_meV_per_atom": 39}, "notes_on_the_results": {"notes": ["No lower state came from starting with parallel or opposed spins. The first, coarse run had moments, which died in the relaxation."]}}